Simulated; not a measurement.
{"formula": "BaMn2O3", "space_group": "Immm", "property": "electronic permittivity and Born charges", "method": {"name": "HSE06 perturbation theory, with the ions held, on the structure from r²SCAN+U (U = 1.7 eV on Mn), in its magnetic order and averaged over that order's domains", "program": "dft", "known_error": "In our tests of HSE06 on 15 magnetic insulators, beside four in which it gave no value or didn't finish, the electronic permittivity was typically 6% from the measured one, and no crystal's mean error was much over 10%, except in two compounds of Eu, whose values were 20 and 51% too high."}, "notes": ["The indices and the reflectance, at normal incidence, hold well below the gap and above the vibrations, and the polarisability is by Clausius and Mossotti's relation. A single permittivity is a mean over directions, and the single index and the reflectance follow from the mean electronic permittivity. The principal indices are listed lowest first, and the birefringence is their spread.", "Tensors have x along a and y in the plane of a and b, and a Born tensor is that of the atom at its site's listed position, with a row for each direction of the field. An element's sites are numbered in the structure's order.", "The structure's stability wasn't tested in HSE06.", "The remaining notes are on the crystal's structure and ground state.", "In our tests on oxides of divalent Mn or Ni, the gap in r²SCAN with a U was mostly too narrow, by up to 1.8 eV.", "r²SCAN+U can choose the wrong magnetic order, or give one to a crystal that really has none."], "caution": "The crystal's structure or ground state is in some doubt; see the notes after the results.", "values": {"electronic_permittivity": 4.27, "refractive_index": 2.07, "principal_refractive_indices": [2.059, 2.061, 2.076], "birefringence": 0.017, "reflectance_below_the_gap": 0.121, "electronic_polarisability_Å3_per_formula_unit": 10.6, "electronic_permittivity_tensor": [[4.24, 0, 0], [0, 4.25, 0], [0, 0, 4.31]], "born_charges_e": [{"site": "Ba", "mean": 2.87, "tensor": [[2.98, 0, 0], [0, 2.75, 0], [0, 0, 2.87]]}, {"site": "Mn", "mean": 2.11, "tensor": [[1.9, 0, 0], [0, 2.38, 0], [0, 0, 2.06]]}, {"site": "O1", "mean": -2.38, "tensor": [[-1.87, 0, 0], [0, -2.41, 0], [0, 0, -2.85]]}, {"site": "O2", "mean": -2.36, "tensor": [[-2.46, 0, 0], [0, -2.55, 0], [0, 0, -2.07]]}]}, "structure": {"cell": {"a": 3.546, "b": 4.381, "c": 10.973}, "sites": [["Ba", "2a", 0, 0, 0], ["Mn", "4i", 0, 0, 0.312], ["O", "2c", 0.5, 0.5, 0], ["O", "4j", 0.5, 0, 0.2043]], "relaxed_in": "r²SCAN+U (U = 1.7 eV on Mn)", "starting_structure": "a measured one from the Crystallography Open Database"}, "ground_state": {"method": "r²SCAN+U", "program": "dft", "energy_above_hull_meV_per_atom": 0, "magnetic_order": "antiferromagnetic"}, "notes_on_the_results": {"notes": ["The remaining notes are on the crystal's structure and ground state.", "In its magnetic order, a distortion strains the crystal by up to 0.4%, which is averaged out in the structure that is given."]}, "run_times": {"this_property": ["HSE06 single point (12 atoms, 30 k-points, spin-polarised): 27 s on 16 vCPUs (AMD EPYC).", "HSE06 DFPT permittivity and Born charges with their ground state (12 atoms, 30 k-points, further k-points of its own for the field's response, spin-polarised): 5.5 min on 16 vCPUs (AMD EPYC).", "Together these used 95 vCPU-minutes."]}}